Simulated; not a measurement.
{"formula": "YbTe", "space_group": "Fm-3m", "property": "the band gap in LAK, TASK, mTASK or HLE17, semilocal stand-ins for a hybrid", "method": {"name": "a meta-GGA made for gaps, starting from the crystal as relaxed in r²SCAN+rVV10", "program": "VASP 6.6.1", "settings": {"functional": "TASK"}, "run_in": "TASK", "in_general": "Each meta-GGA is self-consistent on the ground state's structure and magnetic order, without spin–orbit coupling. In our tests against measured gaps, mean errors for s–p semiconductors and wide-gap insulators were: TASK +0.1 and −0.5 eV, mTASK +0.4 and +0.5, LAK −0.2 and −2.4, HLE17 −0.3 and −1.7, and r²SCAN −0.6 and −2.5. All were low for oxides with empty d shells, and TASK averaged −0.7 in oxides and fluorides. VASP gives the levels, and our own scripts find the band edges. Any check in GPAW calls Libxc through a wrapper of our own for LAK and HLE17, and makes some of its PAW files afresh.", "caveats": ["In an insulator, potentials of this kind put the f levels of Yb too near the Fermi level. So a real gap that involves them usually comes out too small, and is often missing where the shell holds electrons."]}, "notes": ["In an insulator, potentials of this kind put the f levels of Yb too near the Fermi level. So a real gap that involves them usually comes out too small, and is often missing where the shell holds electrons."], "structure": {"cell": {"a": 6.226}, "sites": [["Yb", "4a", 0, 0, 0], ["Te", "4b", 0.5, 0.5, 0.5]], "relaxed_in": "r²SCAN+rVV10", "starting_structure": "a measured one from the Crystallography Open Database"}, "values": {"band_gap_in_TASK_in_eV": 0, "excess_of_the_least_direct_gap_over_the_band_gap_in_TASK_in_eV": null}, "notes_on_the_results": {"notes": ["Band gap in TASK, by VASP, on the structure that r²SCAN+rVV10 gave: none, as the valence and conduction bands overlap, by at least 0.12 eV.", "Band gap in r²SCAN+rVV10 itself, by our DFT code in the ground state: none, as the valence and conduction bands overlap, by at least 0.17 eV."]}, "run_times": {"this_calculation": ["VASP, TASK ground state and band-edge search (2 atoms, 7×7×7 k-mesh): 96 s on 16 vCPUs (Intel Xeon)."]}}